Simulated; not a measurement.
{"formula": "C6H4BrNO2Pb", "space_group": "C2/c", "property": "effective masses", "method": {"name": "r²SCAN+rVV10 without spin–orbit coupling or phonons, as the bare bands' conductivity masses, averaged over each edge's carriers at 300 K", "program": "The DFT code and BoltzTraP2 26.3.1"}, "notes": ["A carrier's mass is the harmonic mean over directions.", "The distance to the next band is the least at one k-point, among the states within 0.1 eV of the edge.", "A density-of-states mass gives the effective density of states at 300 K, and can lie under the conductivity mass where a band isn't parabolic.", "Spin–orbit coupling on its heavy atoms can change the masses markedly.", "Coordinates of k are in the reciprocal axes of the conventional cell.", "The remaining notes are on the crystal's structure and ground state.", "The gap in r²SCAN+rVV10 is typically 20 to 30% too narrow, by our tests."], "caution": "Some of these results are doubtful; see the notes after them.", "structure": {"cell": {"a": 11.644, "b": 17.179, "c": 7.674, "beta": 92.7}, "sites": [["N", "8f", 0.1941, 0.159, 0.2968], ["H", "8f", 0.0195, 0.1887, 0.9316], ["H", "8f", 0.0927, 0.0839, 0.4347], ["H", "8f", 0.1839, 0.354, 0.2967], ["H", "8f", 0.2158, 0.2568, 0.8327], ["Pb", "8f", 0.1813, 0.4473, 0.816], ["C", "8f", 0.0118, 0.3466, 0.5261], ["C", "8f", 0.0478, 0.2034, 0.4815], ["C", "8f", 0.0743, 0.2804, 0.4449], ["C", "8f", 0.11, 0.1445, 0.4064], ["C", "8f", 0.1603, 0.2952, 0.3303], ["C", "8f", 0.2171, 0.2334, 0.2576], ["O", "8f", 0.0594, 0.4126, 0.534], ["O", "8f", 0.0861, 0.3318, 0.9183], ["Br", "8f", 0.1602, 0.0614, 0.8815]], "relaxed_in": "r²SCAN+rVV10", "starting_structure": "a measured one from the Crystallography Open Database"}, "values": {"electron_mass_mₑ": 10, "electron_masses_by_direction_mₑ": {"at 3° from [10−1]": 4.7, "at 20° from [101]": 20, "along b": 45}, "electron_density_of_states_mass_mₑ": 8.9, "effective_density_of_conduction_states_at_300_K_per_cm3": 6.7e+20, "conduction_bottom_at": "Γ", "distance_to_the_next_conduction_band_eV": 0.0, "hole_mass_mₑ": 4.8, "hole_masses_by_direction_mₑ": {"at 8° from [101]": 3.2, "at 15° from [10−1]": 3.5, "along b": 41}, "hole_density_of_states_mass_mₑ": 6.0, "effective_density_of_valence_states_at_300_K_per_cm3": 3.6e+20, "valence_top_at": "zone-boundary point k = (0.5, 0.5, 0)", "distance_to_the_next_valence_band_eV": 0.11}, "ground_state": {"method": "r²SCAN+rVV10", "program": "dft", "energy_above_hull_meV_per_atom": 196, "magnetic_order": "none"}, "notes_on_the_results": {"on_the_method": {"known_error": "We have no test on bands as narrow as its electrons' and holes', whose masses depend strongly on the functional, and whose real carriers often hop as small polarons."}}, "run_times": {"this_property": ["r²SCAN+rVV10 single point with band energies, 5 runs (60 atoms, 12 k-points): from 13 s (bands at 24 k-points) to 1.7 min (bands at 320 k-points) on 16 vCPUs (AMD EPYC), summing to 5.6 min.", "BoltzTraP2, band interpolation and Boltzmann transport (60 atoms, 8 bands, 433 irreducible k-points): 4 s on 4 vCPUs (AMD EPYC).", "Together these used 90 vCPU-minutes."]}}